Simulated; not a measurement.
{"formula": "ZrTi5C6", "space_group": "C2/m", "property": "electric field gradients and quadrupole couplings", "method": {"name": "r²SCAN", "program": "dft", "known_error": "In our tests on 74 crystals, 83 quadrupole couplings of various elements lay typically 10% from the measured ones, and within 25% four times in five, though small ones can be far off."}, "notes": ["The gradients are for atoms at rest. Vzz is the tensor's principal value of largest size. A coupling is the size of eQVzz/h, for the isotope's tabulated quadrupole moment Q (Stone, IAEA, INDC(NDS)-0833, 2021). A site's number counts its element's sites in the structure's order."], "caution": "Some of these results are doubtful; see the notes after them.", "structure": {"cell": {"a": 5.391, "b": 9.336, "c": 5.389, "beta": 109.48}, "sites": [["Zr", "2a", 0, 0, 0], ["Ti", "2d", 0, 0.5, 0.5], ["Ti", "4g", 0, 0.3334, 0], ["Ti", "4h", 0, 0.1674, 0.5], ["C", "4i", 0.2571, 0, 0.745], ["C", "8j", 0.2437, 0.329, 0.744]], "relaxed_in": "r²SCAN", "starting_structure": "a calculated one from the Alexandria database"}, "values": {"sites": {"Zr": {"Vzz_1e21_V_per_m2": -0.04}, "Ti1": {"Vzz_1e21_V_per_m2": -1.52, "asymmetry": 0.34, "Vzz_axis": "towards a neighbouring C", "isotope": "49Ti", "quadrupole_coupling_size_MHz": 9.07, "highest_NQR_line_MHz": 1.92}, "Ti2": {"Vzz_1e21_V_per_m2": 0.28, "asymmetry": 0.19, "Vzz_axis": "at 50° to its shortest bond (to C)", "isotope": "49Ti", "quadrupole_coupling_size_MHz": 1.65, "highest_NQR_line_MHz": 0.351}, "Ti3": {"Vzz_1e21_V_per_m2": 0.8, "asymmetry": 0.0, "Vzz_axis": "towards a neighbouring C", "isotope": "49Ti", "quadrupole_coupling_size_MHz": 4.77, "highest_NQR_line_MHz": 1.02}, "C1": {"Vzz_1e21_V_per_m2": -0.35, "asymmetry": 0.25}, "C2": {"Vzz_1e21_V_per_m2": -0.39, "asymmetry": 0.15}}}, "ground_state": {"method": "r²SCAN", "program": "dft", "energy_above_hull_meV_per_atom": 45, "magnetic_order": "none"}, "notes_on_the_results": {"notes": ["At Zr, C1 and C2, a coarser mesh of k-points may change the gradient by up to a quarter, or by 0.04 × 10²¹ V/m² where it is small.", "At Zr the asymmetry comes out as 0.64, and 91Zr's coupling and highest NQR line as 0.164 and 0.046 MHz. Only Vzz is given as a value, and it shows only that the gradient is near zero, since in a metal so small a one may be mostly the k-mesh's noise."]}, "run_times": {"this_property": ["r²SCAN single point with electric field gradients, 2 runs (12 atoms): 9 s (9×9×9 k-mesh) and 18 s (1,470 k-points) on 16 vCPUs (AMD EPYC)."]}}